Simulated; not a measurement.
{"formula": "CdZnSe2", "space_group": "I-42d", "property": "point defect", "of": {"defect": "Se on Zn's site"}, "method": {"name": "HSE06 supercell at one k-point, with the atoms held where r²SCAN+rVV10 left them after a search in PBEsol, and corrected for its size", "program": "VASP 6.6.1, with our DFT code for the band gap and the permittivities, and pydefect 0.10.1 for the correction", "known_error": "This sort of defect wasn't checked systematically, but donors' levels deeper than 0.1 eV were 0.3 eV from measured ones on average, and anion vacancies' 0.5 eV."}, "notes": ["Charges from +4 to −2 were calculated, in a supercell of 48 atoms whose images lie 11.0 Å apart. There, at one mean-value k-point, away from Γ, VASP relaxed 22 defect structures with PBEsol, and then, with r²SCAN+rVV10, the best at each charge that the defect held. A relaxation stops, often at its first step in the second functional, once it is predicted to gain under 4 meV more in the first or 8 meV in the second, and that gain is counted. One that runs out of steps may have up to 50 meV left. The size correction (after Kumagai and Oba) uses a static permittivity of 9.7.", "Only the nearest neighbours are listed, so longer bonds may be left out.", "The remaining notes are on the crystal's structure and ground state.", "The gap in r²SCAN+rVV10 is typically 20 to 30% too narrow, by our tests."], "caution": "Some of these results are doubtful; see the notes after them.", "structure": {"cell": {"a": 5.895, "c": 11.604}, "sites": [["Cd", "4a", 0, 0, 0], ["Zn", "4b", 0, 0, 0.5], ["Se", "8d", 0.278, 0.25, 0.125]], "relaxed_in": "r²SCAN+rVV10", "starting_structure": "a calculated one from the Alexandria database"}, "values": {"host_band_gap_eV": 1.9, "stable_charges": [2, 1, 0, -2], "further_charges_may_be_stable": true, "transition_levels": [{"charges": "+2/+1", "above_valence_band_eV": 0.22, "below_conduction_band_eV": 1.68}, {"charges": "+1/0", "above_valence_band_eV": 0.53, "below_conduction_band_eV": 1.37}, {"charges": "0/-2", "above_valence_band_eV": 1.84, "below_conduction_band_eV": 0.06}]}, "ground_state": {"method": "r²SCAN+rVV10", "program": "our DFT code", "energy_above_hull_meV_per_atom": 4, "magnetic_order": "none"}, "notes_on_the_results": {"notes": ["VASP then ran HSE06 on five of the defect's structures and on the perfect cell, with the atoms held. Those are the states that were stable in r²SCAN or might become so, and the hybrid hasn't tested any other charge. The valence-band top is the perfect cell's highest level, moved by r²SCAN's step from its k-point to the true top, and the gap of 1.9 eV is HSE06's by our DFT code.", "As the Fermi level rises through the gap, the defect's charge goes from +2 to +1, then 0, then −2. (+2/+1) lies 0.22 eV above the valence-band top and 1.68 eV below the conduction-band bottom. (+1/0) lies 0.53 eV above the valence-band top and 1.37 eV below the conduction-band bottom. (0/−2) lies 1.84 eV above the valence-band top and 0.06 eV below the conduction-band bottom. It takes more than one electron at once, but there the charge −1 lies 0.01 eV higher, so near that a negative U isn't shown.", "Counting from the valence-band top, the study from r²SCAN+rVV10's energies, in the same gap, has (+2/+1) at 0.18 eV; (+1/0) at 0.54 eV; (0/−1) at 1.70 eV; (−1/−2) at 1.75 eV.", "At a charge of +2, it has 4 Se at 2.54 to 2.59 Å, where Zn had 4 Se at 2.45 Å. At a charge of +1, with one unpaired electron and 83% of the atoms' spin on two Se, it has 4 Se at 2.54 to 3.00 Å, where Zn had 4 Se at 2.45 Å, and lies 0.5 Å off the site. At a charge of 0, it has 3 Se at 2.52 to 2.59 Å, where Zn had 4 Se at 2.45 Å (of which 1 Se is now 3.31 Å away), and lies 0.9 Å off the site. At a charge of −2, it has 2 Se at 2.49 to 2.84 Å, 1 Zn at 2.57 Å and 1 Cd at 2.71 Å, where Zn had 4 Se at 2.45 Å (of which 2 Se are now 3.55 to 3.58 Å away), and lies 1.8 Å off the site, and one Se atom has moved 1.5 Å away from the defect's site.", "That near the valence-band top, and at so high a charge, (+2/+1) may not lie in the gap at all, given the error of the correction for the cell's size. That near the conduction-band bottom, and at so high a charge, (0/−2) may not lie in the gap at all, given the error of the correction for the cell's size."]}, "run_times": {"this_property": ["Our DFT code, r²SCAN single point, 2 runs (8 atoms): 6 s (75 k-points) and 8 s (200 k-points) on 4 vCPUs (AMD EPYC).", "Our DFT code, r²SCAN single point with band energies, 3 runs (8 atoms): from 6 s (75 k-points, bands at 3 k-points) to 10 s (5×5×5 k-mesh, bands at 4 k-points) on 4 vCPUs (AMD EPYC), summing to 26 s.", "Our DFT code, HSE06 single point (8 atoms, 75 k-points): 26 s on 16 vCPUs (AMD EPYC).", "Our DFT code, r²SCAN DFPT Γ-point phonons, permittivity and Born charges with their ground state (8 atoms, 147 k-points, further k-points of its own for the field's response): 54 s on 16 vCPUs (AMD EPYC).", "pydefect, finite-size charge corrections, 26 runs: 2 to 3 s each on 4 vCPUs (AMD EPYC), summing to 57 s.", "Its runs, timed or not, include those on the perfect crystal, and the semilocal search for the defect's structures."]}}